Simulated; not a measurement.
{"formula": "BaCa2YAu4", "space_group": "R-3m", "property": "optical response and colour of a metal", "method": {"name": "r²SCAN", "program": "dft", "known_error": "In our tests on 21 metals, its reflectance near 633 nm missed the measured one by 4 percentage points in the median, but by 19 to 28 in copper, TiN and AuAl₂, and in an earlier test by 38 in VN."}, "notes": ["The spectrum is that of independent particles, without local fields or spin–orbit coupling. The free electrons' damping isn't calculated, but taken as 0.1 eV. The transitions between bands are smeared by 0.1 eV, and their lifetimes, which would smooth peaks and dips, are left out.", "A reflectance is a flat surface's at normal incidence, and the colour is that of its mirror reflection in daylight. They and ε are means over polarisations. The film is free-standing and has that mean ε, and the sunlight is AM1.5G. The sphere is far smaller than the wavelength, and a value for a range is a mean over photon energy. The dip is the lowest clear local minimum from 390 to 750 nm, and its place is only rough.", "r²SCAN puts the filled d bands of Au too high, so any transitions from them begin too low, in a true metal by some tenths of an eV.", "The lowest plasmon is taken as the first energy at which ε₁ rises through zero with an ε₂ under 2, or under 5 if that zero is sharp. The strongest peak of energy loss can lie far higher. Over 8 eV ε₁ often grazes zero, so the plasmon can be many eV wide, and another zero could have counted. Its energy hasn't been tested against measurement."], "values": {"unscreened_plasma_energy_of_free_electrons_eV": 4.02, "least_unscreened_plasma_energy_over_polarisations_eV": 2.72, "polarisation_of_plasmon_and_onset": "across c", "lowest_plasmon_eV": 10.58, "interband_onset_eV": null, "reflectance_percent": {"450 nm": 30, "550 nm": 54, "633 nm": 52, "650 nm": 55}, "permittivity_at_633_nm": {"ε1": -3.9, "ε2": 8.0}, "dip_in_reflectance": {"wavelength_nm": 460, "reflectance_percent": 29}, "interband_ε2": {"0.5 eV": 57, "0.75 eV": 39, "1 eV": 32, "1.25 eV": 18, "1.5 eV": 11, "2 eV": 8.1, "3 eV": 8.1, "5 eV": 6.0}, "plasmonic_quality_−ε1/ε2_at_633_nm": 0.49, "colour_CIELAB": {"L*": 77, "a*": -5, "b*": 21, "C*": 21}, "sunlight_absorbed_by_an_opaque_piece_percent": 38, "daylight_through_a_10_nm_film_percent": 48, "width_of_hyperbolic_range_eV": 0.0, "absorption_of_a_small_sphere_in_water_um2_per_um3": {"400 to 700 nm": 33, "700 to 1350 nm": 6.9}, "mean_interband_ε2_from_800_to_2500_nm": 29}, "structure": {"cell": {"a": 5.101, "c": 27.813}, "sites": [["Ba", "3a", 0, 0, 0], ["Ca", "6c", 0, 0, 0.2422], ["Y", "3b", 0, 0, 0.5], ["Au", "6c", 0, 0, 0.1329], ["Au", "6c", 0, 0, 0.3944]], "relaxed_in": "r²SCAN", "starting_structure": "a calculated one from the Alexandria database"}, "ground_state": {"method": "r²SCAN", "program": "dft", "energy_above_hull_meV_per_atom": 56, "magnetic_order": "none"}, "notes_on_the_results": {"notes": ["The free electrons' plasma energy is 4.02 eV (4.5 across c and 2.7 along c). The plasmon is given for light polarised across c, where the crystal conducts best. That polarisation's ε₁ first rises through zero at 2.64 eV, but with an ε₂ of 3.9 that is too damped to count as a plasmon. With such a loss a zero counts only if its width is under a fifth of its energy, and this one's width is 0.54 eV. The lowest zero that is sharp, or has little loss, is the plasmon at 10.58 eV.", "Up to 8 eV, the mean ε₂ of the transitions between bands has local peaks of 8.3 at 3.0 eV, 6.0 at 5.0 eV and 4.7 at 7.0 eV. For light polarised across c, the ε₂ of the transitions between bands is already over 1 at 0.3 eV, the lowest energy that is looked at, so no onset is given. A clear window, in which it stays under 1 just above the plasmon, is looked for only where the plasmon lies under 5 eV.", "At 633 nm, depending on the polarisation, it reflects 53% across c and 50% along c, a contrast of 4 points by the unrounded values.", "Between 0.5 and 5 eV, a small sphere of it in water absorbs with its most prominent peak at 2.48 eV, where its cross-section for each volume is 48 μm² per μm³ and ε is −2.0 + 4.2i. By 5 eV that cross-section has risen further, to 59. The sphere's plasmon needs ε₁ near −3.5 and a small ε₂.", "From 3.31 eV to 3.83 eV, ε₁ is negative for one polarisation and positive for another, and that is the widest of several such stretches. But to count as hyperbolic it has to be larger in size than ε₂ in both, and no such range is 0.05 eV wide. Within that stretch it comes nearest at 3.68 eV, where ε is 1.6 + 5.0i across c and −1.7 + 3.2i along c."]}, "run_times": {"this_property": ["r²SCAN single point with independent-particle optics (8 atoms, 338 k-points, 169-point k-mesh for the optics, 138 bands, k·p interpolation between the k-points): 74 s on 4 vCPUs (AMD EPYC)."]}}